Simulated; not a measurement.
{"formula": "Mn5S6", "space_group": "P-31c", "property": "electric field gradients and quadrupole couplings", "method": {"name": "r²SCAN", "program": "dft", "known_error": "In our tests on 74 crystals, none a known magnet or with a U, 83 quadrupole couplings lay typically 10% from the measured ones, but small ones can be far off, and in four salts with nearly degenerate d orbitals Fe's Mössbauer splittings were mostly 1.6 to 3 times too large."}, "notes": ["The gradients are for atoms at rest. Vzz is the tensor's principal value of largest size. A coupling is the size of eQVzz/h, for the isotope's tabulated quadrupole moment Q (Stone, IAEA, INDC(NDS)-0833, 2021). A site's number counts its element's sites in the structure's order.", "The remaining notes are on the crystal's structure and ground state.", "Without a U, r²SCAN can turn an insulating sulfide or selenide with moments into a metal, as r²SCAN did GaV₄S₈ in our tests, though most such metals had no gap in HSE06 either.", "r²SCAN can give a metal moments that are too large, or that the real one lacks, and can choose the wrong order.", "r²SCAN's large moments on Mn made several metals' volumes over 5% too large in our tests."], "caution": "Some of these results are doubtful; see the notes after them.", "structure": {"cell": {"a": 6.178, "c": 11.762}, "sites": [["Mn", "2a", 0, 0, 0.25], ["Mn", "2b", 0, 0, 0], ["Mn", "2c", "1/3", "2/3", 0.25], ["Mn", "4f", "1/3", "2/3", 0.5136], ["S", "12i", 0.0133, 0.3362, 0.1215]], "relaxed_in": "r²SCAN", "starting_structure": "a guess, made by putting other elements into another crystal's structure, and relaxing or resizing it with learned potentials"}, "values": {"sites": {"Mn1": {"Vzz_1e21_V_per_m2": -1.28, "asymmetry": 0.08, "Vzz_axis": "at 49° to its shortest bond (to S)", "isotope": "55Mn", "quadrupole_coupling_size_MHz": 10.2, "highest_NQR_line_MHz": 3.05}, "Mn2": {"Vzz_1e21_V_per_m2": -1.34, "asymmetry": 0.46, "Vzz_axis": "towards a neighbouring S", "isotope": "55Mn", "quadrupole_coupling_size_MHz": 10.7, "highest_NQR_line_MHz": 3.08}, "Mn3": {"Vzz_1e21_V_per_m2": -1.34, "asymmetry": 0.44, "Vzz_axis": "at 46° to its shortest bond (to S)", "isotope": "55Mn", "quadrupole_coupling_size_MHz": 10.7, "highest_NQR_line_MHz": 3.09}, "Mn4": {"Vzz_1e21_V_per_m2": -0.51, "asymmetry": 0.7, "Vzz_axis": "at 77° to its shortest bond (to S)", "isotope": "55Mn", "quadrupole_coupling_size_MHz": 4.07, "highest_NQR_line_MHz": 1.13}, "S": {"Vzz_1e21_V_per_m2": -4.62, "asymmetry": 0.41, "isotope": "33S", "quadrupole_coupling_size_MHz": 7.75, "highest_NQR_line_MHz": 3.98}}}, "ground_state": {"method": "r²SCAN", "program": "dft", "energy_above_hull_meV_per_atom": 43, "magnetic_order": "antiferromagnetic", "kind_of_order_is_decided_in_this_method": false}, "notes_on_the_results": {"notes": ["At Mn2, a coarser mesh of k-points changes the gradient by 6%.", "At Mn4, a coarser mesh of k-points changes the gradient by 8%.", "By Löwdin's projections, Mn1's d orbitals hold 5.37 electrons, and dxy + dx²−y² − (dxz + dyz)/2 − dz² is −0.05, with z along the axis of Vzz; Mn2's d orbitals hold 5.39 electrons, and dxy + dx²−y² − (dxz + dyz)/2 − dz² is −0.12, with z along the axis of Vzz; Mn3's d orbitals hold 5.37 electrons, and dxy + dx²−y² − (dxz + dyz)/2 − dz² is −0.04, with z along the axis of Vzz. These counts move charge from anions to cations, so they compare only between sites with like neighbours, and to about 0.03 electron. A positive imbalance makes Vzz more positive, but uneven p orbitals, which aren't counted, often outweigh it.", "At S, a coarser mesh of k-points may change the gradient by up to a quarter, or by 0.04 × 10²¹ V/m² where it is small.", "The gradients are those of the magnetic state, whose order, uneven filling of the orbitals or slight distortion can give a site a gradient or an asymmetry that the structure's symmetry forbids. Where it makes a site's atoms differ, the largest is given. Vzz runs from −4.62 to −3.47 at S. An NQR line leaves out the hyperfine field of that order, which would split it.", "The remaining notes are on the crystal's structure and ground state.", "The magnetic order is undecided, since the lowest states are too close to rank with confidence.", "The magnetic order is in doubt, since the runs that ranked the orders may have filled the orbitals differently.", "In its magnetic order, a distortion strains the crystal by up to 1.9% and shifts atoms by up to 0.07 Å, which is averaged out in the structure that is given."]}, "run_times": {"this_property": ["r²SCAN single point with electric field gradients, 2 runs (44 atoms, spin-polarised): 2.8 min (72 k-points) and 7.0 min (144 k-points) on 16 vCPUs (Intel Xeon).", "r²SCAN single point (44 atoms, 160 k-points, spin-polarised): 8.3 min on 16 vCPUs (Intel Xeon).", "Together these used 4.9 vCPU-hours."]}}